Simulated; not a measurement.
{"formula": "Ca2YMgTe4", "space_group": "P2/m", "property": "electric field gradients and quadrupole couplings", "method": {"name": "r²SCAN+rVV10", "program": "dft", "known_error": "In our tests on 74 crystals, 83 quadrupole couplings of various elements lay typically 10% from the measured ones, and within 25% four times in five, though small ones can be far off."}, "notes": ["The gradients are for atoms at rest. Vzz is the tensor's principal value of largest size. A coupling is the size of eQVzz/h, for the isotope's tabulated quadrupole moment Q (Stone, IAEA, INDC(NDS)-0833, 2021). A site's number counts its element's sites in the structure's order.", "Spin–orbit coupling is left out, which can move the gradients at and beside Te. In our tests it moved some heavy elements' by next to nothing, and Bi's in Bi₂Se₃ by over half."], "caution": "Some of these results are doubtful; see the notes after them.", "values": {"sites": {"Ca1": {"Vzz_1e21_V_per_m2": -0.17, "asymmetry": 0.91, "isotope": "43Ca", "quadrupole_coupling_size_MHz": 0.167, "highest_NQR_line_MHz": 0.033}, "Ca2": {"Vzz_1e21_V_per_m2": 0.22, "asymmetry": 0.28, "isotope": "43Ca", "quadrupole_coupling_size_MHz": 0.22, "highest_NQR_line_MHz": 0.047}, "Y": {"Vzz_1e21_V_per_m2": 0.77, "asymmetry": 0.86}, "Mg": {"Vzz_1e21_V_per_m2": 0.24, "asymmetry": 0.45, "Vzz_axis": "towards a neighbouring Te", "isotope": "25Mg", "quadrupole_coupling_size_MHz": 1.17, "highest_NQR_line_MHz": 0.339}, "Te1": {"Vzz_1e21_V_per_m2": 5.09, "asymmetry": 0.09}, "Te2": {"Vzz_1e21_V_per_m2": -5.27, "asymmetry": 0.01}}}, "structure": {"cell": {"a": 7.573, "b": 4.341, "c": 7.645, "beta": 109.34}, "sites": [["Ca", "1a", 0, 0, 0], ["Ca", "1f", 0, 0.5, 0.5], ["Y", "1e", 0.5, 0.5, 0], ["Mg", "1g", 0.5, 0, 0.5], ["Te", "2m", 0.2586, 0, 0.7468], ["Te", "2n", 0.2665, 0.5, 0.2619]], "relaxed_in": "r²SCAN+rVV10", "starting_structure": "a calculated one from the Alexandria database"}, "ground_state": {"method": "r²SCAN+rVV10", "program": "dft", "energy_above_hull_meV_per_atom": 63, "magnetic_order": "none"}, "notes_on_the_results": {"notes": ["At Ca1, Ca2, Y, Te1 and Te2, a coarser mesh of k-points may change the gradient by up to a quarter, or by 0.04 × 10²¹ V/m² where it is small.", "Where the asymmetry is near 1, Vzz's sign and axis say little."]}, "run_times": {"this_property": ["r²SCAN+rVV10 single point with electric field gradients, 2 runs (8 atoms): 18 s (840 k-points) and 27 s (1,760 k-points) on 16 vCPUs (AMD EPYC)."]}}